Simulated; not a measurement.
{"formula": "TlAlF4", "space_group": "I4/mcm", "property": "electronic permittivity and Born charges", "method": {"name": "HSE06 perturbation theory, with the ions held, on the structure from r²SCAN", "program": "dft", "known_error": "In our tests of HSE06 on 19 crystals without moments, the electronic permittivity was typically 2% from the measured one, and at worst 35% too low."}, "notes": ["The indices and the reflectance, at normal incidence, hold well below the gap and above the vibrations, and the polarisability is by Clausius and Mossotti's relation. A single permittivity is a mean over directions, and the single index and the reflectance follow from the mean electronic permittivity. The principal indices are listed lowest first, and the birefringence is their spread.", "Tensors have x along a and y in the plane of a and b, and a Born tensor is that of the atom at its site's listed position, with a row for each direction of the field. An element's sites are numbered in the structure's order.", "The values leave out spin–orbit coupling.", "The remaining notes are on the crystal's structure and ground state.", "Without spin–orbit coupling, the gap in r²SCAN of a halide of Tl or Pb is typically about 10% too narrow.", "With spin–orbit coupling a gap in r²SCAN is usually too narrow, so it needn't be nearer the real one than the gap without."], "caution": "Some of these results are doubtful; see the notes after them.", "structure": {"cell": {"a": 5.094, "c": 12.707}, "sites": [["Tl", "4b", 0, 0.5, 0.25], ["Al", "4c", 0, 0, 0], ["F", "8f", 0, 0, 0.1394], ["F", "8h", 0.2052, 0.7052, 0]], "relaxed_in": "r²SCAN", "starting_structure": "a calculated one from the Materials Project"}, "values": {"electronic_permittivity": 2.66, "refractive_index": 1.63, "principal_refractive_indices": [1.561, 1.666, 1.666], "birefringence": 0.106, "reflectance_below_the_gap": 0.058, "electronic_polarisability_Å3_per_formula_unit": 7.02, "electronic_permittivity_tensor": [[2.78, 0, 0], [0, 2.78, 0], [0, 0, 2.44]], "born_charges_e": [{"site": "Tl", "mean": 1.72, "tensor": [[1.88, 0, 0], [0, 1.88, 0], [0, 0, 1.39]]}, {"site": "Al", "mean": 3.13, "tensor": [[2.99, -0.07, 0], [0.07, 2.99, 0], [0, 0, 3.43]]}, {"site": "F1", "mean": -1.31, "tensor": [[-1.24, 0.01, 0], [-0.01, -1.24, 0], [0, 0, -1.45]]}, {"site": "F2", "mean": -1.12, "tensor": [[-1.19, 0.44, 0], [0.44, -1.19, 0], [0, 0, -0.96]]}]}, "ground_state": {"method": "r²SCAN", "program": "dft", "energy_above_hull_meV_per_atom": 0, "magnetic_order": "none"}, "notes_on_the_results": {"notes": ["Those differ slightly, which adds to the error of any difference between the runs, and can by itself fail a check.", "The field's k-mesh was a little too coarse. So HSE06's response is corrected by two thirds of the change that r²SCAN shows from that mesh to a converged one, since HSE06's electronic permittivity changed by about that share in our tests. Uncorrected, the mean electronic permittivity is 2.65.", "The structure's stability wasn't tested in HSE06. In r²SCAN a vibration at Γ is imaginary, at 55i cm⁻¹."]}, "run_times": {"this_property": ["HSE06 single point (12 atoms, 16 k-points): 4 s on 16 vCPUs (AMD EPYC).", "HSE06 DFPT permittivity and Born charges with their ground state (12 atoms, 16 k-points): 71 s on 16 vCPUs (AMD EPYC).", "r²SCAN DFPT permittivity and Born charges with their ground state (12 atoms, 16 k-points): 49 s on 4 vCPUs (Intel Xeon).", "r²SCAN DFPT permittivity and Born charges with their ground state (12 atoms, 75 k-points, further k-points of its own for the field's response): 9 s on 16 vCPUs (AMD EPYC).", "Together these used 26 vCPU-minutes."]}}